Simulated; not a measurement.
{"formula": "SiTe2", "space_group": "P-3m1", "property": "phonon-limited electrical resistivity", "method": {"name": "Harmonic phonons and their coupling to the electrons by linear response in PBEsol, with spin–orbit coupling, and then the Boltzmann equation, whose result our own script scales to the converged plasma energy", "program": "dft", "known_error": "In our tests on 16 heavy metals it gave 0.6 to 1.3 times the measured resistivities, and typically 0.85 times."}, "notes": ["The mesh of phonons stands for a supercell 15 Å wide. The electrons' smearing of 0.4 eV, with which the phonons were calculated, can hide a weak charge-density wave. For the sums over the Fermi surface, the phonons and their coupling were interpolated onto a much denser mesh.", "The resistivity that is given without an axis is the inverse of the conductivity's mean over directions, the mean free path is a mean too, and the plasma energy a root mean square.", "In our tests on 19 superconductors, which were without spin–orbit coupling, λ in PBEsol missed the value inferred from experiment by a factor of 1.4 on average.", "It's in PBEsol since the DFT code's linear response in r²SCAN doesn't take spin–orbit coupling.", "The remaining notes are on the crystal's structure and ground state.", "A real form can lie above another if it is made at high pressure or temperature. DFT can also misrank two forms, as r²SCAN puts rutile above anatase, and hcp Co above bcc."], "caution": "Some of these results are doubtful; see the notes after them.", "structure": {"cell": {"a": 3.788, "c": 6.74}, "sites": [["Si", "1a", 0, 0, 0], ["Te", "2d", "1/3", "2/3", 0.2386]], "relaxed_in": "r²SCAN+rVV10", "starting_structure": "a calculated one from the Materials Project"}, "values": {"resistivity_300K_microohm_cm": 64, "resistivity_by_axis_300K_microohm_cm": {"a": 48, "c": 190}, "resistivity_rise_300K_percent_per_K": 0.35, "resistivity_77K_microohm_cm": 13, "resistivity_of_8nm_wire_along_best_of_three_axes_300K_microohm_cm": 65, "current_weighted_mean_free_path_300K_nm": 3.7, "drude_lifetime_300K_fs": 5.3, "electronic_thermal_conductivity_by_wiedemann_franz_300K_W_per_m_K": 11, "plasma_energy_eV": 3.8, "plasma_energy_by_axis_eV": {"a": 4.4, "c": 2.2}, "root_mean_square_fermi_speed_1e6_m_per_s": 0.57, "states_of_both_spins_at_fermi_level_per_eV_per_atom": 0.45, "electron_phonon_coupling_lambda": 0.78, "transport_electron_phonon_coupling": 0.79, "phonon_energy_below_which_half_of_the_transport_coupling_lies_meV": 10, "phonon_energy_below_which_half_of_the_resistivity_at_77K_lies_meV": 7.4}, "ground_state": {"method": "r²SCAN+rVV10", "program": "dft", "energy_above_hull_meV_per_atom": 121, "magnetic_order": "none"}, "notes_on_the_results": {"notes": ["The values aren't for the structure given, but for the one to which it relaxes again in PBEsol without dispersion forces or spin–orbit coupling, where its volume is 3.3% smaller.", "In μΩ cm, the resistivity is 1207 times the transport coupling, λ_tr, over the square of the plasma energy in eV, times 0.98 for how fully 300 K excites the phonons, and times 0.99 for the rest: the current favours the states that scatter least, and the bands change within kT of the Fermi level. The rise with temperature and the value at 77 K are by Ziman's formula, which at 77 K lay 10 to 80% above the full Boltzmann equation in our tests.", "The wire is a square one along a, the best of three directions at right angles, whose walls scatter every electron diffusely. Wires in other directions may differ: in our two tests on cubic metals, they gave up to 7% more in NiAl, and about twice as much in ReO₃.", "The mean free path isn't scaled to the converged plasma energy, and its convergence with the mesh for the Fermi surface wasn't checked. With an eighth of the points on the mesh for the Fermi surface, the resistivity comes out 1% lower, and the wire's differs by 1%. The full mesh's density of states is within 3% of the converged one. There were 2 runs, in which the phonons' mesh, the k-points and the Fermi surface's mesh stood for supercells of the following widths. At 11, 34 and 90 Å, the softest phonons depended much on their interpolation, and λ was 0.77. The run at 15, 29 and 117 Å gave this result. At q = (0.5, 0, 0.5) in the reciprocal axes of the cell that is given, where a distortion would double the primitive cell, the phonons are merely interpolated, so an instability there could be missed. Plainly interpolated, some phonons would be imaginary, and only their correction on a finer mesh of k-points makes them real, so λ is rougher than usual.", "The remaining notes are on the crystal's structure and ground state.", "The crystal lies 121 meV per atom above another structure of this formula, one built by analogy with a form of SiS₂, in space group P2_1/c, whose strongest bonds, judged by their lengths, form a three-dimensional network."]}, "run_times": {"this_property": ["PBEsol single point (3 atoms, 144 k-points): 3 s on 4 vCPUs (AMD EPYC).", "PBEsol relaxation (3 atoms, 576 k-points, 8 steps): 9 s on 4 vCPUs (AMD EPYC).", "PBEsol relaxation (3 atoms, 3,087 k-points, 6 steps): 11 s on 16 vCPUs (AMD EPYC).", "PBEsol+SOC DFPT electron–phonon coupling with its ground state, Boltzmann resistivity and Eliashberg equations, 2 runs (3 atoms): 9.0 min (486 k-points, 18-point q-mesh, 9,216-point fine k- and q-mesh) and 23 min (288 k-points, 36-point q-mesh, 18,432-point fine k- and q-mesh) on 60 vCPUs (Intel Xeon).", "Together these used 32 vCPU-hours."]}}